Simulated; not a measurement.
{"material": "HfO2 with Lu on 6.25% of the cation sites and compensating vacancies on 1.56% of the O sites, as a (001) film at +2% biaxial strain", "wanted": "its permittivity, stiffness and piezoelectric constants", "series": ["HfO2 with 2 X on cation sites and 1 anion vacancy, in a cell of 32 formula units, as a (001) film at +2% strain: the element X changes", "Fluorite oxides with 2 Lu on cation sites and 1 anion vacancy, in a cell of 32 formula units, as a (001) film at +2% strain: the host changes", "HfO2 with 2 Lu on cation sites and 1 anion vacancy, in a cell of 32 formula units, as a (001) film: the strain changes"], "method": "Plane-wave PAW DFT in our DFT code, at 0 K, in a neutral periodic cell of 32 formula units, Hf30Lu2O63, with a smooth cutoff centred at 570 eV (510 in HSE06). Structures were searched with the learned potential PET-MAD, and relaxed on the forces of r²SCAN+rVV10. The cations are in one fixed quasi-random arrangement. Vacancies and guest anions are on the lowest sites that a search of each stress-free phase found. The search for the tetragonal phase leans against forms in which Hf and Zr lose their eighth bond, so such a form can lie lower. The film is a bulk cell with no surfaces, whose plane is held at this strain from the same composition's stress-free polar phase (positive is tensile). It can stretch and shear out of that plane. The other phases are clamped to that plane, each in the lowest of the orientations that fit it best. One that wasn't found may last in an orientation that fits less well. Values in r²SCAN, PBEsol and LDA are each relaxed again in that functional, on its own lattice. Gaps are between the last filled and the first empty level on four k-points that include Γ, after a search for lower electronic states, and HSE06's are on the r²SCAN+rVV10 structures. Optical permittivities and Born charges are by perturbation theory, on k-points that our DFT code refines. The ions' harmonic response, the stiffness and the Berry phases are by finite differences on the k-point (¼, ¼, ¼).", "definitions": "Permittivities are relative and at fixed strain, stiffnesses are at fixed field, and piezoelectric constants are the proper ones. All are those of one domain, with no part from moving walls, hopping defects or a change of phase. Axes 1, 2 and 3 are x, y and z, which lie along or near each cell's a, b and c. In the polar phase a is the long axis, and c points along the polarisation as counted from the fluorite structure. The tetragonal phase has a cell like the fluorite's, and its fourfold axis is that of its largest shift, which is usually a. d33f is along the normal of the film, with the plane across it clamped. A mean is a third of the trace. Stiffnesses are the slopes of the stress in the strained state, and C13 is that of σ3. The effective polar frequency is that at which one vibration with all the Born charges' strength would give the ions' part of the permittivity. The shifts are means along axis 3, for a field or a strain along it, and linearity is tested only there. Coordinations are Hoppe's effective ones.", "known_errors": ["Mean errors of r²SCAN+rVV10 against measurements at room temperature, with marks that were set beforehand: monoclinic and polar fluorites' static permittivity, 17% on 4 values (mark 25%); bulk yttria-stabilised zirconia's static permittivity, 21% on 4 values (mark 20%) and 44% on 1 change with doping, which misses; doped tetragonal and cubic films' static permittivity, 41% on 6 values (mark 25%), which misses; yttria-stabilised zirconia's optical permittivity, 9% on 1 value (mark 10%).", "For HfO2 and its alloys alone, the sizes were off by these amounts: static permittivity −31 to +145% (8 values).", "For ZrO2 and its alloys alone, the sizes were off by these amounts: static permittivity −11 to +27% (6 values); optical permittivity +9% (1 value).", "Laboratories differ by up to about half on these permittivities. Stiffnesses, piezoelectric constants, strained films and uncompensated vacancies weren't checked against measurements.", "Against denser k-meshes, in one or two doped cells, the semilocal permittivities, stiffnesses and e33 moved by 0.2% at most, and the shears' e by under 2%, but the one k-point splits tetragonal HfO2's two equal principal values by up to 6%.", "In 16 polar cells VASP, along our DFT code's patterns of shifts, differed on average by 2.9% in the ions' part of ε33, 3.7% in e33 and 0.6% in C33.", "In 3 doped hafnias, the standard deviation between two or three quasi-random arrangements was 0 to 2% in the monoclinic phase's mean static permittivity, 1 to 5% in the polar one's, 18 to 39% in the tetragonal one's and 7 to 43% in e33.", "In 5 doped zirconias, the standard deviation between two or three quasi-random arrangements was 0 to 1% in the monoclinic phase's mean static permittivity, 1 to 10% in the polar one's, 2 to 7% in the tetragonal one's and 3 to 32% in e33."], "doubts": ["Some of these results are doubtful; see the notes after them."], "phases": {"polar orthorhombic (Pca2₁)": {"mean_static_permittivity": {"r²SCAN+rVV10": 22.9, "r²SCAN": 24.1, "PBEsol": 24.5, "LDA": 22.8}, "static_permittivity_normal_to_the_film": {"r²SCAN+rVV10": 23.4, "r²SCAN": 24.8, "PBEsol": 24.5, "LDA": 22.6}, "static_permittivity_11_22_33": {"r²SCAN+rVV10": [19.8, 25.6, 23.4], "r²SCAN": [20.2, 27.2, 24.8], "PBEsol": [21.2, 27.7, 24.5], "LDA": [20.2, 25.6, 22.6]}, "mean_optical_permittivity": {"r²SCAN+rVV10": 4.66, "r²SCAN": 4.63, "PBEsol": 5.06, "LDA": 5.09}, "e33_C_per_m2": {"r²SCAN+rVV10": -1.89, "r²SCAN": -1.92, "PBEsol": -1.83, "LDA": -1.86}, "e31_C_per_m2": {"r²SCAN+rVV10": -2.62, "r²SCAN": -3.26, "PBEsol": -2.6, "LDA": -1.98}, "e32_C_per_m2": {"r²SCAN+rVV10": -1.65, "r²SCAN": -1.81, "PBEsol": -1.63, "LDA": -1.46}, "e15_C_per_m2": {"r²SCAN+rVV10": -0.51, "r²SCAN": -0.64, "PBEsol": -0.52, "LDA": -0.38}, "e24_C_per_m2": {"r²SCAN+rVV10": 0.42, "r²SCAN": 0.35, "PBEsol": 0.45, "LDA": 0.52}, "d33f_pm_per_V": {"r²SCAN+rVV10": -5.24, "r²SCAN": -5.37, "PBEsol": -5.32, "LDA": -5.2}, "C11_C22_C33_GPa": {"r²SCAN+rVV10": [273, 373, 361], "r²SCAN": [218, 365, 359], "PBEsol": [262, 355, 345], "LDA": [323, 379, 358]}, "C23_C13_C12_GPa": {"r²SCAN+rVV10": [111, 78, 86], "r²SCAN": [107, 59, 65], "PBEsol": [109, 79, 85], "LDA": [119, 102, 111]}, "C44_C55_C66_GPa": {"r²SCAN+rVV10": [87, 70, 106], "r²SCAN": [84, 59, 98], "PBEsol": [80, 65, 99], "LDA": [86, 78, 111]}, "gap_eV": {"r²SCAN+rVV10": 3.83, "r²SCAN": 3.94, "PBEsol": 3.45, "LDA": 3.39, "HSE06": 4.97}, "lattice_constants_A": {"r²SCAN+rVV10": [5.343, 5.13, 5.009], "r²SCAN": [5.36, 5.141, 5.028], "PBEsol": [5.34, 5.129, 5.005], "LDA": [5.292, 5.087, 4.956]}, "what_explains_them_in_r²SCAN+rVV10": {"angles_deg": [89.7, 89.9, 90.0], "volume_per_cation_site_A3": 34.32, "density_g_per_cm3": 10.15, "by_element": {"Lu": {"coordination": 6.3, "bond_A": 2.232, "bader_charge_e": 2.21, "mean_born_charge_e": 3.83, "shift_against_O_pm_per_MV_per_cm": 0.9, "shift_against_O_pm_per_percent_of_strain": -1.79}, "Hf": {"coordination": 6.6, "bond_A": 2.141, "bader_charge_e": 2.73, "mean_born_charge_e": 5.16, "shift_against_O_pm_per_MV_per_cm": 0.8, "shift_against_O_pm_per_percent_of_strain": -1.26}, "O": {"coordination": 3.3, "bond_A": 2.145, "bader_charge_e": -1.37, "mean_born_charge_e": -2.58}}, "mean_stress_in_the_plane_GPa": 8.5, "anions'_mean_polar_shift_A": 0.255, "vacancies'_and_guest_anions'_sites": [{"what": "anion vacancy", "bonded_sites": ["Hf", "Hf", "Lu"], "nearest_dopant_A": 2.1}], "effective_polar_frequency_per_cm": 284, "ions'_part_of_the_permittivity_33": {"linear": 18.8, "between fields of ±1 MV/cm": 18.8}, "with_the_ions_clamped": {"e33_C_per_m2": 0.54, "C33_GPa": 425}, "ions'_part_of_e33_C_per_m2": {"linear": -2.43, "between strains of ±0.5%": -2.43}}}, "tetragonal (P4₂/nmc)": {"orientation": "It has its fourfold axis in the film's plane.", "mean_static_permittivity": {"r²SCAN+rVV10": 27.2, "r²SCAN": 26.4, "PBEsol": 28.0, "LDA": 26.5}, "static_permittivity_normal_to_the_film": {"r²SCAN+rVV10": 26.9, "r²SCAN": 27.4, "PBEsol": 28.1, "LDA": 26.5}, "static_permittivity's_principal_values": {"r²SCAN+rVV10": [17.0, 26.7, 37.9], "r²SCAN": [17.0, 27.0, 35.4], "PBEsol": [17.8, 27.7, 38.4], "LDA": [17.8, 26.5, 35.2]}, "mean_optical_permittivity": {"r²SCAN+rVV10": 4.55, "r²SCAN": 4.51, "PBEsol": 4.92, "LDA": 4.97}, "gap_eV": {"r²SCAN+rVV10": 4.8, "r²SCAN": 4.94, "PBEsol": 4.34, "LDA": 4.19, "HSE06": 5.97}, "lattice_constants_A": {"r²SCAN+rVV10": [5.343, 5.13, 5.067], "r²SCAN": [5.36, 5.141, 5.088], "PBEsol": [5.34, 5.129, 5.07], "LDA": [5.292, 5.087, 5.019]}, "share_of_Hf_and_Zr_with_eight_bonds_of_those_that_vacancies_allow": {"r²SCAN+rVV10": 0.08, "r²SCAN": 0.04, "PBEsol": 0.08, "LDA": 0.08}, "what_explains_them_in_r²SCAN+rVV10": {"angles_deg": [91.1, 86.0, 90.0], "volume_per_cation_site_A3": 34.63, "density_g_per_cm3": 10.06, "by_element": {"Lu": {"coordination": 7.2, "bond_A": 2.293, "bader_charge_e": 2.24, "mean_born_charge_e": 3.9, "shift_against_O_pm_per_MV_per_cm": 1.12}, "Hf": {"coordination": 6.2, "bond_A": 2.117, "bader_charge_e": 2.73, "mean_born_charge_e": 5.13, "shift_against_O_pm_per_MV_per_cm": 0.95}, "O": {"coordination": 3.2, "bond_A": 2.125, "bader_charge_e": -1.37, "mean_born_charge_e": -2.57}}, "mean_stress_in_the_plane_GPa": 3.8, "anions'_mean_tetragonal_shift_along_a_b_c_A": [0.35, 0.01, 0.01], "vacancies'_and_guest_anions'_sites": [{"what": "anion vacancy", "bonded_sites": ["Hf", "Hf", "Hf", "Hf"], "nearest_dopant_A": 4.2}], "effective_polar_frequency_per_cm": 254, "ions'_part_of_the_permittivity_33": {"linear": 22.3, "between fields of ±1 MV/cm": 22.4}}}, "monoclinic (P2₁/c)": {"orientation": "It has its long axis (when stress-free) in the film's plane and its twofold axis in the film's plane.", "mean_static_permittivity": {"r²SCAN+rVV10": 16.9, "r²SCAN": 17.4, "PBEsol": 17.9, "LDA": 17.0}, "static_permittivity_normal_to_the_film": {"r²SCAN+rVV10": 19.1, "r²SCAN": 19.5, "PBEsol": 20.3, "LDA": 19.4}, "static_permittivity's_principal_values": {"r²SCAN+rVV10": [14.4, 17.3, 19.2], "r²SCAN": [14.8, 17.7, 19.6], "PBEsol": [15.2, 18.1, 20.3], "LDA": [14.4, 17.3, 19.4]}, "mean_optical_permittivity": {"r²SCAN+rVV10": 4.51, "r²SCAN": 4.48, "PBEsol": 4.87, "LDA": 4.9}, "gap_eV": {"r²SCAN+rVV10": 3.98, "r²SCAN": 4.08, "PBEsol": 3.58, "LDA": 3.5, "HSE06": 5.13}, "lattice_constants_A": {"r²SCAN+rVV10": [5.343, 5.13, 5.128], "r²SCAN": [5.36, 5.141, 5.143], "PBEsol": [5.34, 5.129, 5.131], "LDA": [5.292, 5.087, 5.087]}, "what_explains_them_in_r²SCAN+rVV10": {"angles_deg": [90.2, 99.6, 90.0], "volume_per_cation_site_A3": 34.65, "density_g_per_cm3": 10.054, "by_element": {"Lu": {"coordination": 6.3, "bond_A": 2.197, "bader_charge_e": 2.2, "mean_born_charge_e": 3.78, "shift_against_O_pm_per_MV_per_cm": 0.49}, "Hf": {"coordination": 6.6, "bond_A": 2.123, "bader_charge_e": 2.72, "mean_born_charge_e": 5.11, "shift_against_O_pm_per_MV_per_cm": 0.56}, "O": {"coordination": 3.4, "bond_A": 2.128, "bader_charge_e": -1.36, "mean_born_charge_e": -2.55}}, "mean_stress_in_the_plane_GPa": -0.1, "vacancies'_and_guest_anions'_sites": [{"what": "anion vacancy", "bonded_sites": ["Hf", "Hf", "Lu"], "nearest_dopant_A": 2.1}], "effective_polar_frequency_per_cm": 343, "ions'_part_of_the_permittivity_33": {"linear": 14.5, "between fields of ±1 MV/cm": 14.5}}}}, "changes": {"from": "HfO2 with Lu on 6.25% of the cation sites and compensating vacancies on 1.56% of the O sites, as a (001) film at 0% biaxial strain", "the polar phase's static permittivity normal to the film": {"r²SCAN+rVV10": 1.8, "r²SCAN": 2.6, "PBEsol": 2.0, "LDA": 1.4, "methods_agree_on_the_sign": "yes"}, "the polar phase's e33, in C/m²": {"r²SCAN+rVV10": -0.62, "r²SCAN": -0.77, "PBEsol": -0.62, "LDA": -0.52, "methods_agree_on_the_sign": "yes"}, "the polar phase's d33 with its plane clamped, in pm/V": {"r²SCAN+rVV10": -2.04, "r²SCAN": -2.49, "PBEsol": -2.15, "LDA": -1.82, "methods_agree_on_the_sign": "yes"}}, "r²SCAN+rVV10_structure_of_the_polar_phase": {"cell_A": [[10.686, 0.0, 0.0], [0.0, 10.26, 0.0], [0.011, 0.044, 10.017]], "fractional_positions": {"Lu": "0.9871 0.9949 0.9986; 0.7711 0.4789 0.7424", "Hf": "0.9849 0.9916 0.5013; 0.0166 0.7549 0.7504; 0.0181 0.7572 0.2493; 0.9843 0.4920 0.9991; 0.9836 0.4931 0.4970; 0.0167 0.2563 0.7514; 0.0168 0.2593 0.2491; 0.7682 0.9905 0.7470; 0.7681 0.9965 0.2546; 0.7408 0.7693 0.0201; 0.7351 0.7583 0.4998; 0.7652 0.4927 0.2491; 0.7346 0.2563 0.0006; 0.7333 0.2552 0.4972; 0.4839 0.9924 0.9978; 0.4824 0.9954 0.4970; 0.4986 0.7645 0.7423; 0.5142 0.7578 0.2498; 0.4863 0.4916 0.0028; 0.4867 0.4892 0.5036; 0.5162 0.2559 0.7508; 0.5153 0.2582 0.2491; 0.2602 0.9935 0.7498; 0.2655 0.9925 0.2477; 0.2338 0.7562 0.9991; 0.2322 0.7570 0.4984; 0.2668 0.4890 0.7503; 0.2674 0.4925 0.2516; 0.2331 0.2602 0.0034; 0.2328 0.2570 0.4994", "O": "0.8541 0.8498 0.8744; 0.8876 0.8559 0.6268; 0.8633 0.8599 0.3791; 0.8813 0.8537 0.1330; 0.9290 0.5947 0.8250; 0.8229 0.5946 0.5631; 0.9340 0.5908 0.3167; 0.8141 0.5912 0.0659; 0.8715 0.3451 0.8784; 0.8894 0.3532 0.6218; 0.8605 0.3594 0.3750; 0.8875 0.3627 0.1276; 0.9306 0.0881 0.8072; 0.8138 0.0867 0.5663; 0.9334 0.0938 0.3232; 0.8139 0.0959 0.0792; 0.6103 0.8596 0.8794; 0.6330 0.8893 0.6287; 0.6100 0.8893 0.3782; 0.6358 0.8998 0.1296; 0.5793 0.6480 0.5932; 0.6833 0.6605 0.3219; 0.5738 0.6565 0.0730; 0.6130 0.3903 0.8762; 0.6324 0.3811 0.6206; 0.6125 0.3935 0.3733; 0.6375 0.3902 0.1257; 0.6792 0.1496 0.8264; 0.5664 0.1541 0.5727; 0.6793 0.1584 0.3228; 0.5636 0.1591 0.0709; 0.3588 0.8589 0.8721; 0.3816 0.8602 0.6201; 0.3606 0.8578 0.3721; 0.3903 0.8579 0.1219; 0.4436 0.5940 0.8268; 0.3246 0.5967 0.5777; 0.4345 0.5941 0.3279; 0.3216 0.5933 0.0754; 0.3648 0.3584 0.8765; 0.3873 0.3576 0.6270; 0.3639 0.3592 0.3779; 0.3863 0.3581 0.1274; 0.4334 0.0864 0.8184; 0.3160 0.0926 0.5717; 0.4321 0.0923 0.3210; 0.3187 0.0902 0.0692; 0.1159 0.8848 0.8709; 0.1362 0.8919 0.6228; 0.1116 0.8916 0.3750; 0.1423 0.8863 0.1278; 0.1851 0.6531 0.8223; 0.0703 0.6561 0.5725; 0.1825 0.6561 0.3238; 0.0669 0.6588 0.0707; 0.1158 0.3928 0.8763; 0.1392 0.3920 0.6264; 0.1132 0.3912 0.3759; 0.1388 0.3986 0.1268; 0.1814 0.1571 0.8256; 0.0681 0.1578 0.5712; 0.1841 0.1582 0.3216; 0.0715 0.1686 0.0756"}}, "notes_on_the_results": {"doubts": ["In every method the tetragonal cell has distorted with the cell's own period, and only 4 to 8% of the Hf and Zr that could have eight bonds keep them. That can halve its permittivity."]}, "run_times": ["one phase's search with PET-MAD, and its r²SCAN+rVV10 relaxations in our DFT code, 6 runs (95 atoms): 421 to 2,477 s each on 8 vCPUs (AMD EPYC).", "one phase's r²SCAN+rVV10 relaxations in our DFT code as a clamped film, with starts and steps from PET-MAD, 3 runs (95 atoms): 155 to 324 s each on 8 vCPUs (AMD EPYC).", "r²SCAN+rVV10 relaxations and responses to fields and strains, for 3 phases, in our DFT code (95 atoms): 4,907 s on 16 vCPUs (Intel Xeon 6975P-C).", "the phases relaxed again in r²SCAN, in our DFT code, with steps from PET-MAD (95 atoms): 365 s on 8 vCPUs (Intel Xeon).", "r²SCAN relaxations and responses to fields and strains, for 3 phases, in our DFT code (95 atoms): 2,714 s on 16 vCPUs (AMD EPYC).", "the phases relaxed again in PBEsol, in our DFT code, with steps from PET-MAD (95 atoms): 166 s on 8 vCPUs (AMD EPYC).", "PBEsol relaxations and responses to fields and strains, for 3 phases, in our DFT code (95 atoms): 1,779 s on 16 vCPUs (AMD EPYC).", "the phases relaxed again in LDA, in our DFT code, with steps from PET-MAD (95 atoms): 373 s on 8 vCPUs (Intel Xeon).", "LDA relaxations and responses to fields and strains, for 3 phases, in our DFT code (95 atoms): 4,545 s on 16 vCPUs (Intel Xeon).", "HSE06 single points in our DFT code, with a search for lower electronic states (95 atoms): 37 s on one H100."]}